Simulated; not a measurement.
{"formula": "NiRhF6", "space_group": "R-3", "property": "relaxed structure and formation energy", "method": {"name": "r²SCAN", "program": "dft", "known_error": "On oxides and halides in our tests, it missed measured formation enthalpies by 0.07 eV per atom and volumes by 1% on average. Its competing phases and elements may have used one too. Put on one zero, their energies agreed within 0.13 meV per atom in nine of ten, but about one magnetic run in fifty ended in another state."}, "notes": ["A learned potential took the relaxation's first steps, and DFT finished it. No distortion of lower symmetry was looked for, except any that an order of spins or orbitals brings, so the crystal may be unstable against one.", "The hull is built from a list of measured and predicted phases of these elements, in the same method. Most of those were relaxed by a learned potential and then loosely by DFT, which in a few left the potential's cell as it was.", "In our tests the cohesive energies of 22 transition metals missed by 0.4 eV per atom on average, and a compound carries its elements' errors in proportion.", "The formation energy is relative to ferromagnetic fcc Ni, fcc Rh and F₂ molecules.", "Our list of phases has no other structure of this formula, so none was compared.", "The calculation leaves out spin–orbit coupling, which is strong on Rh, and can change or remove the moments, and with them the order and any gap.", "r²SCAN can choose the wrong magnetic order, or give one to a crystal that really has none."], "caution": "Some of these results are doubtful; see the notes after them.", "structure": {"cell": {"a": 4.917, "c": 13.47}, "sites": [["Ni", "3a", 0, 0, 0], ["Rh", "3b", 0, 0, 0.5], ["F", "18f", 0.0066, 0.3579, 0.2503]], "relaxed_in": "r²SCAN", "before_relaxation": {"source": "a calculated one from the Materials Project", "space_group": "R-3", "cell": {"a": 4.893, "c": 13.449}, "sites": [["Ni", "3a", 0, 0, 0], ["Rh", "3b", 0, 0, 0.5], ["F", "18f", 0.0063, 0.354, 0.2505]]}}, "values": {"formation_energy_eV_per_atom": -1.936, "energy_above_hull_meV_per_atom": 0, "cohesive_energy_eV_per_atom": 3.86, "band_gap_eV": 0.24, "gap_is_direct": false, "least_direct_gap_eV": 0.39, "density_g_per_cm3": 4.87, "volume_Å3_per_atom": 11.75, "magnetic_order": "ferromagnetic", "kind_of_order_is_decided_in_this_method": true, "net_moment_μB_per_formula_unit": 3.0, "dimensions_of_bonding": 3, "is_polar": false, "nearest_neighbours_Å": {"Rh–F": 1.93, "Ni–F": 1.96}, "neighbours": {"Ni": "6 F at 1.96 Å [NiF₆ octahedron]", "Rh": "6 F at 1.93 Å [RhF₆ octahedron]", "F": "1 Rh at 1.93 Å and 1 Ni at 1.96 Å (Rh–F–Ni 137°)"}, "shortest_distances_of_other_pairs_Å": {"Ni–Rh": 3.62}, "lowest_mixture_of_other_formulas": [{"formula": "NiRh2F12", "space_group": "P-1", "share_of_atoms": 0.469, "formation_energy_eV_per_atom": -1.698, "structure_is_by_analogy": true}, {"formula": "NiF2", "space_group": "P4_2/mnm", "share_of_atoms": 0.281, "formation_energy_eV_per_atom": -2.256, "structure_is_from": "the Materials Project"}, {"formula": "RhF3", "space_group": "R-3c", "share_of_atoms": 0.25, "formation_energy_eV_per_atom": -1.811, "structure_is_from": "the Materials Project"}], "energy_above_that_mixture_meV_per_atom": -53}, "notes_on_the_results": {"notes": ["Through its 6 F, Ni shares corners with 6 Rh. Through its 6 F, Rh shares corners with 6 Ni.", "The relaxed crystal is itself among the listed phases, one from the Materials Project, and the Materials Project or the COD lists a sample in its space group.", "The band gap is indirect, from a point near k = (0.49, −0.32, 1.2) to the zone-boundary point k = (0.5, 0, 0.5). Both edges of the gap belong to the minority spin. The least direct gap within one spin lies at a point near k = (0.45, −0.07, 0.59). Here k is in the reciprocal axes of the conventional cell.", "Without a U, the gap in r²SCAN of a compound with moments on an open d shell can be several times too narrow."]}, "run_times": {"relaxation_and_ground_state": ["r²SCAN single point, 9 runs: from 7 s (8 atoms, 6×6×6 k-mesh, light settings) to 74 s (16 atoms, 256 k-points, spin-polarised) on 4 vCPUs, summing to 3.1 min.", "r²SCAN single point, 6 runs (spin-polarised): from 11 s (16 atoms, 108 k-points, light settings) to 44 s (32 atoms, 128 k-points) on 16 vCPUs (AMD EPYC), summing to 2.1 min.", "r²SCAN relaxation, 2 runs (spin-polarised): 21 s (8 atoms, 6×6×6 k-mesh, 7 steps) and 87 s (16 atoms, 96 k-points, 6 steps) on 4 vCPUs (Intel Xeon).", "r²SCAN relaxation, 2 runs (spin-polarised): 28 s (16 atoms, 96 k-points, 8 steps) and 38 s (32 atoms, 48 k-points, 5 steps) on 16 vCPUs (AMD EPYC).", "r²SCAN single point with band energies, 2 runs (8 atoms, 8×8×8 k-mesh, spin-polarised): 10 s (bands at 52 k-points) and 12 s (bands at 247 k-points) on 16 vCPUs (AMD EPYC).", "r²SCAN single point with band energies (8 atoms, 8×8×8 k-mesh, bands at 15 k-points, spin-polarised): 19 s on 4 vCPUs (AMD EPYC).", "Together these used 78 vCPU-minutes."]}}